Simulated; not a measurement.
{"formula": "La3YO6", "space_group": "Ia-3", "property": "point defect", "of": {"defect": "interstitial H"}, "method": {"name": "DD-RSH-CAM supercell at one k-point, with the atoms relaxed from where r²SCAN left them after a search in PBEsol, and corrected for its size, with r²SCAN's changes of energy in a larger supercell of 160 atoms", "program": "VASP 6.6.1, with our DFT code for the band gap and the permittivities, and pydefect 0.10.1 for the correction", "known_error": "Hydrogen's levels were 0.13 eV from measured ones on average in eight semiconductors, though in wide gaps it came out deep where a shallow state is also seen; those tests had no larger supercell and no relaxation in the hybrid."}, "notes": ["Only its likeliest places were calculated, so a lower one may have been missed. Only the nearest neighbours are listed, so longer bonds may be left out.", "In our tests on nine oxides of Zn, Cd or main-group metals, DD-RSH-CAM's gap was always wider than the measured one, by 0.7 eV on average. So this gap may be too wide, and levels may lie nearer one edge or both than is given.", "The remaining notes are on the crystal's structure and ground state.", "The gap in r²SCAN is typically 20 to 30% too narrow, by our tests."], "caution": "Some of these results are doubtful; see the notes after them.", "values": {"host_band_gap_eV": 5.87, "stable_charges": null, "transition_levels": [{"charges": "+1/-1", "above_valence_band_eV": null, "below_conduction_band_eV": null}]}, "structure": {"cell": {"a": 11.192}, "sites": [["La", "24d", 0.2815, 0, 0.25], ["Y", "8a", 0, 0, 0], ["O", "48e", 0.0954, 0.1343, 0.6266]], "relaxed_in": "r²SCAN", "starting_structure": "an ordered model of a disordered alloy, made by putting other elements into a structure from the Materials Project or the Crystallography Open Database and relaxing it with the learned potential PET-OMat"}, "ground_state": {"method": "r²SCAN", "program": "our DFT code", "energy_above_hull_meV_per_atom": 23, "magnetic_order": "none"}, "notes_on_the_results": {"notes": ["Charges from +1 to −1 were calculated, in a supercell of 80 atoms whose images lie 11.2 Å apart. There, at one mean-value k-point, away from Γ, VASP relaxed 14 defect structures with PBEsol, and then, with r²SCAN, the best at each charge that the defect held. A relaxation stops, often at its first step in the second functional, once it is predicted to gain under 4 meV more in the first or 8 meV in the second, and that gain is counted. One that runs out of steps may have up to 50 meV left. The size correction (after Kumagai and Oba) uses a static permittivity of 16.4.", "VASP then relaxed the perfect cell and three of the defect's structures in DD-RSH-CAM, on the same lattice. The perfect cell's atoms moved by up to 0.02 Å, which gained 0.10 eV, and the defect's structures were given the same moves beforehand. The valence-band top is the perfect cell's highest level, moved by r²SCAN's step from its k-point to the true top. The gap of 5.87 eV is DD-RSH-CAM's by our DFT code on r²SCAN's structure, plus the 0.05 eV by which relaxing widened it at the cell's k-point. DD-RSH-CAM's share of exact exchange falls from 100% at short range to 25% at long range, which is the inverse of the crystal's electronic permittivity, and is half way between at 0.4 Å.", "With r²SCAN, VASP also relaxed the states that are stable or nearly so in a larger supercell, of 160 atoms whose images lie 15.8 Å apart, and corrected them likewise. That changed their energies by −0.01 eV at +1 and −0.04 eV at −1. DD-RSH-CAM wasn't run in that cell, and its energies at those charges are given the same changes.", "As the Fermi level rises through the gap, the defect's charge seems to go from +1 to −1. (+1/−1) isn't settled: at a charge of 0, the search for a trapped electron found only one that has at most a quarter of its orbital on any one atom, and whose depth this method can't give. Such a carrier can still be a small polaron that one atom shares with its neighbours. By r²SCAN or r²SCAN+rVV10, with the self-interaction taken out, most that we examined had over two thirds of their orbital on seven atoms. Whatever that state's energy, the charges +1 and −1 cross 4.10 eV above the valence-band top and 1.77 eV below the conduction-band bottom, so the donor level is at least that deep. The charge of −1 may not be stable at all, since the state at a charge of 0 may lie lower.", "Counting from the valence-band top, the study from r²SCAN's energies, in HSE06's gap of 4.5 eV, has (+1/−1) unsettled at 2.95 eV.", "At a charge of +1, it has 1 O at 0.96 Å. At a charge of −1, it has 1 Y at 2.39 Å, 3 La at 2.48 Å and 6 O at 2.67 to 2.74 Å.", "The defect's own relaxation in DD-RSH-CAM gained 0.04 eV at +1 and 0.04 eV at −1.", "From H₂ gas at 1000 K and 1 bar, whatever else that would form, H⁺ costs −3.15 eV with the Fermi level at the valence-band top.", "Much of the conduction-band bottom lies on La, whose 4f levels r²SCAN misplaces, so the defect's levels are less sure than usual.", "These further numbers aren't settled. A state at a charge of 0 isn't counted, since a carrier is held only weakly or loosely, and a distortion that wasn't calculated might trap it. If it is counted, then by DD-RSH-CAM's own states, at +1, 0 and −1, the metastable (+1/0) lies 0.71 eV below the conduction-band bottom, and the uncounted state at a charge of 0 misses being stable by 1.06 eV.", "The remaining notes are on the crystal's structure and ground state.", "Another structure of this formula, one built by analogy in space group R-3, lies 20 meV per atom below the crystal."]}, "run_times": {"this_property": ["Our DFT code, r²SCAN DFPT permittivity and Born charges with their ground state (40 atoms, 3×3×3 k-mesh, further k-points of its own for the field's response): 42 s on 16 vCPUs (AMD EPYC).", "Our DFT code, RPA@r²SCAN dielectric matrix at one q-point with its ground state (40 atoms, 1 k-point, 2,924 empty bands, 100 eV screening cutoff): 2.3 min on 16 vCPUs (AMD EPYC).", "Our DFT code, DD-RSH-CAM single point (40 atoms, 2×2×2 k-mesh): 1.8 min on 16 vCPUs (AMD EPYC).", "Our DFT code, DD-RSH-CAM's screened stand-in single point with band energies (40 atoms, 2×2×2 k-mesh, bands at 1 k-point): 3.5 min on 16 vCPUs (AMD EPYC).", "Our DFT code, r²SCAN single point (40 atoms, 3×3×3 k-mesh): 16 s on 4 vCPUs (AMD EPYC).", "Our DFT code, HSE06 single point with band energies (40 atoms, 2×2×2 k-mesh, bands at 1 k-point): 2.9 min on 16 vCPUs (AMD EPYC).", "Our DFT code, r²SCAN single point with band energies (40 atoms, 3×3×3 k-mesh, bands at 4 k-points): 8 s on 16 vCPUs (AMD EPYC).", "Our DFT code, r²SCAN DFPT Γ-point phonons, permittivity and Born charges with their ground state (40 atoms, 3×3×3 k-mesh, further k-points of its own for the field's response): 2.1 min on 16 vCPUs (AMD EPYC).", "pydefect, finite-size charge corrections, 26 runs: 2 to 8 s each on 4 vCPUs, summing to 93 s.", "Its runs, timed or not, include those on the perfect crystal, and the semilocal search for the defect's structures."]}}